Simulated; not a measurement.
{"formula": "La2MgAu3Ga4", "space_group": "P-4m2", "property": "relaxed structure and formation energy", "method": {"name": "r²SCAN", "program": "our DFT code", "known_error": "On alloys and other crystals with few anions or none in our tests, it missed measured formation enthalpies by 0.05 eV per atom and volumes by 1.5% on average. Its competing phases and elements may have used any of our builds. Put on one zero, their energies agreed within 0.13 meV per atom in nine of ten, but about one magnetic run in fifty ended in another state."}, "notes": ["A learned potential took the relaxation's first steps, and DFT finished it. No distortion of lower symmetry was looked for, except any that an order of spins or orbitals brings, so the crystal may be unstable against one.", "The values with spin–orbit coupling rest on a further run, with no atom moved. All the others leave it out. In our tests on six compounds, our DFT code and VASP differed by 0.01 eV per atom on average in the coupling's effect on the formation energy.", "The hull is built from a list of measured and predicted phases of these elements, in the same method. Most of those were relaxed by a learned potential and then loosely by DFT, which in a few left the potential's cell as it was.", "In our tests the cohesive energies of 22 transition metals missed by 0.4 eV per atom on average, and a compound carries its elements' errors in proportion.", "The states at the Fermi level are averaged over about 0.1 eV.", "A label such as Au1 counts that element's sites, in the structure's order.", "The formation energy is relative to double hcp La, hcp Mg, fcc Au and α-Ga.", "Our list of phases has no other structure of this formula, so none was compared."], "structure": {"cell": {"a": 4.378, "c": 11.014}, "sites": [["La", "2g", 0, 0.5, 0.2568], ["Mg", "1a", 0, 0, 0], ["Au", "1b", 0.5, 0.5, 0], ["Au", "2g", 0, 0.5, 0.6278], ["Ga", "1c", 0.5, 0.5, 0.5], ["Ga", "1d", 0, 0, 0.5], ["Ga", "2g", 0, 0.5, 0.8579]], "relaxed_in": "r²SCAN", "before_relaxation": {"source": "a calculated one from the Alexandria database", "space_group": "P-4m2", "cell": {"a": 4.389, "c": 11.22}, "sites": [["La", "2g", 0, 0.5, 0.2557], ["Mg", "1a", 0, 0, 0], ["Au", "1b", 0.5, 0.5, 0], ["Au", "2g", 0, 0.5, 0.6305], ["Ga", "1c", 0.5, 0.5, 0.5], ["Ga", "1d", 0, 0, 0.5], ["Ga", "2g", 0, 0.5, 0.8579]]}}, "values": {"formation_energy_eV_per_atom": -0.725, "energy_above_hull_meV_per_atom": 35, "cohesive_energy_eV_per_atom": 3.84, "band_gap_eV": 0.0, "states_at_fermi_level_per_eV_per_atom": 0.43, "unenhanced_sommerfeld_coefficient_mJ_per_K2_per_mol_of_atoms": 1.02, "density_g_per_cm3": 9.22, "volume_Å3_per_atom": 21.11, "magnetic_order": "none", "formation_energy_with_spin_orbit_eV_per_atom": -0.748, "band_gap_with_spin_orbit_eV": 0.0, "states_at_fermi_level_with_spin_orbit_per_eV_per_atom": 0.42, "dimensions_of_bonding": 3, "is_polar": false, "nearest_neighbours_Å": {"Au–Ga": 2.53, "Mg–Ga": 2.69, "La–Ga": 3.34}, "neighbours": {"La": "8 Ga (4 at 3.34 and 4 at 3.46 Å), 6 Au (4 at 3.35 and 2 at 3.58 Å) and 2 Mg at 3.58 Å", "Mg": "4 Ga at 2.69 Å, 4 Au at 3.10 Å and 4 La at 3.58 Å [distorted cuboctahedron]", "Au1": "4 Ga at 2.69 Å, 4 Mg at 3.10 Å and 4 La at 3.58 Å [distorted cuboctahedron]", "Au2": "5 Ga (1 at 2.53 and 4 at 2.60 Å) and 4 La at 3.35 Å", "Ga1 and Ga2": "4 Au at 2.60 Å, 4 Ga at 3.10 Å and 4 La at 3.46 Å [distorted cuboctahedron]", "Ga3": "3 Au (1 at 2.53 and 2 at 2.69 Å), 2 Mg at 2.69 Å and 4 La at 3.34 Å"}, "lowest_mixture_of_other_formulas": [{"formula": "La2Au3Ga5", "space_group": "Ibam", "share_of_atoms": 0.5, "formation_energy_eV_per_atom": -0.757, "structure_is_from": "Alexandria"}, {"formula": "MgAu", "space_group": "Pm-3m", "share_of_atoms": 0.2, "formation_energy_eV_per_atom": -0.61, "structure_is_from": "the Materials Project"}, {"formula": "LaGa2", "space_group": "P6/mmm", "share_of_atoms": 0.15, "formation_energy_eV_per_atom": -0.819, "structure_is_from": "the Materials Project"}, {"formula": "LaAuGa", "space_group": "Imm2", "share_of_atoms": 0.15, "formation_energy_eV_per_atom": -0.905, "structure_is_from": "Alexandria"}], "energy_above_that_mixture_meV_per_atom": 35}, "notes_on_the_results": {"notes": ["No lower state came from starting with parallel or opposed spins."]}, "run_times": {"relaxation_and_ground_state": ["The learned potential PET-MAD, first guess at the structure, which DFT may not use (10 atoms): 15 s on 4 vCPUs (AMD EPYC).", "Our DFT code, r²SCAN single point, 9 runs: from 13 s (10 atoms, 144 k-points, light settings) to 52 s (20 atoms, 72 k-points, spin-polarised, light settings) on 4 vCPUs (AMD EPYC), summing to 4.3 min.", "Our DFT code, r²SCAN single point, 2 runs (20 atoms, 72 k-points, spin-polarised, light settings): 25 to 27 s each on 16 vCPUs (AMD EPYC).", "Our DFT code, r²SCAN relaxation, 2 runs (10 atoms): 10 s (196 k-points, 4 steps) and 20 s (384 k-points, 5 steps) on 16 vCPUs (AMD EPYC).", "Our DFT code, r²SCAN single point with band energies (10 atoms, 256 k-points, bands at 121 k-points): 16 s on 16 vCPUs (AMD EPYC).", "Our DFT code, r²SCAN single point with density of states (10 atoms, 147 k-points, 1,176-point k-mesh for the density of states): 14 s on 16 vCPUs (AMD EPYC).", "Our DFT code, r²SCAN+SOC single point with density of states (10 atoms, 147 k-points, 1,176-point k-mesh for the density of states): 42 s on 16 vCPUs (AMD EPYC).", "Together these used 59 vCPU-minutes."]}}